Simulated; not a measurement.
{"step": "NH2NH* → NH2* + NH*", "face": "Ru(10-15)", "about": "Part of a network of reactions for the thermal atomic layer deposition of Ru on itself. The slab was cut from the crystal at rev-vdW-DF2's lattice (a = 2.711, c = 4.276 Å), and is 7.2 Å thick, with its lowest 50% of atoms held. It has narrow (0001) terraces, between steps of both close-packed sorts. In rev-vdW-DF2's tests of this slab with Cl, CO and an adatom, a finer k-mesh than the energies' moved an energy of adsorption by up to 0.01 eV (0.6%), a wider cell (where the site was the same) by 0.01 eV (0.6%), and more held layers by 0.13 eV (7.0%), where the percentages are of those energies' mean size.", "method": "Plane-wave PAW DFT in our DFT code. rev-vdW-DF2 made the structures and vibrations, from starts that learned potentials proposed, and r²SCAN+rVV10, optB88-vdW and RPBE are single points on those structures. optB88-vdW is close kin to rev-vdW-DF2, so their agreement shows little, and RPBE has no dispersion, so it binds large fragments too weakly. A star marks what is adsorbed. Each fragment is alone in its cell on a clean face, where a film that grows is crowded and rough. Energies are electronic, with no zero-point energy unless they say so. The slab is Ru80, with its lowest 40 atoms held, in a cell of 1.35 nm² by 22.5 Å, with a dipole correction. Its k-mesh is 2×2 shifted for structures and 3×3 for energies, which are extrapolated from a Gaussian smearing of 0.2 eV. Each energy had a search for lower electronic states. rev-vdW-DF2's also tested for a magnet, and the other methods have spin only where it found one. Wavenumbers are with the slab held still, so by the reduced mass the stretch of a bond to one of its atoms is too low, by up to about half where that atom is much the lighter. Reactants and products are each at their lowest found, and apart, from runs that aren't among those timed here. Atoms count as bonded within 1.22 times the sum of their covalent radii plus 0.1 Å, and hollows of different stacking aren't told apart.", "search": "The learned potential PET-MAD began 18 scans and 40 guesses with the bonds half made, and refined the lowest, which it also tried at 24 other places. Another learned potential climbed from 32 copies of the lowest tops. DFT tried 4 of the lowest paths, and a lower one may exist. Moves between sites and conformers are taken to be faster than the step. One calculator jumped between all these structures, which is the likely cause of any warning on its trajectory's energy.", "known_errors": ["Against 15 barriers of small molecules on Ru, Rh, Ir and NiAl, derived from measurements (three are those of functionals that match molecular beams, one of them RPBE), the mean absolute error was 0.41 eV (46% of the mean size) in rev-vdW-DF2, 0.50 (55%) in r²SCAN+rVV10, 0.35 (39%) in optB88-vdW and 0.16 (18%) in RPBE. On average rev-vdW-DF2 put the 7 from the gas 0.56 eV (77%) too low, the 5 splittings on the surface 0.29 eV (31%) too low and the 3 recombinations 0.28 eV (22%) too high. In rev-vdW-DF2, 29 differences between them of over 0.2 eV (0.87 on average) were 58% off, and 86% had the right sign. So rev-vdW-DF2 missed our pass mark (0.2 eV and 25%, with differences under 50% off and 85% right in sign). RPBE met it. Trends between faces are barely tested. No measured case had a halogen, a precursor or a large ligand, or was on Mo or a silicide.", "A random 162 steps were searched again on PET-MAD alone, about three times as hard and from another seed. In rev-vdW-DF2 its top was over 0.1 eV lower (about 14% of a typical barrier) in 24, and that much higher in 11. Only 10 of the lower ones were converged saddles that lead to the products, and those were at most 0.5 eV lower.", "As a test of the program alone, VASP made r²SCAN+rVV10 single points on the same structures for 1099 steps of smaller fragments without spin. Its barriers differed from our DFT code's by a mean 0.004 eV (0.6% of their mean size), and by at most 0.03."], "outcome": "The top is a saddle that was converged on DFT's forces, with a negative curvature along its mode. DFT relaxations from its two sides gave the structures before and after it. Those could stop at 0.05 eV/Å, so either may be a shelf and no true minimum.", "top_above_the_reactants_eV": {"rev-vdW-DF2": 0.61, "r²SCAN+rVV10": 0.71, "optB88-vdW": 0.55, "RPBE": 0.59, "range": "0.16 eV, 26% of their mean size (0.16 eV without RPBE)"}, "reaction_energy_eV": {"rev-vdW-DF2": -1.92, "r²SCAN+rVV10": -2.01, "optB88-vdW": -1.92, "RPBE": -1.98, "range": "0.09 eV, 5% of their mean size (0.09 eV without RPBE)", "signs": "agree"}, "rates": {"about": "By transition-state theory, at kT/h over the highest in free energy of the top and the two sides, with no tunnelling, diffusion or count of equivalent paths. Where two fragments meet, a constant is per site, and is to be multiplied by both coverages. The adsorbate's atoms vibrate harmonically on a rigid slab, with imaginary modes and those under 50 cm⁻¹ raised to that, which understates the entropy of what is loosely bound.", "°C": [200, 300, 400], "forward": {"rev-vdW-DF2_zero_point_change_to_the_top_eV": -0.13, "rev-vdW-DF2_prefactor_over_the_top_at_300_°C_per_s": "1.5e+13", "log10_rate_constant_per_s": {"rev-vdW-DF2": [8.0, 9.0, 9.7], "r²SCAN+rVV10": [6.9, 8.1, 8.9], "optB88-vdW": [8.7, 9.6, 10.2], "RPBE": [8.2, 9.1, 9.8], "range": [1.8, 1.5, 1.3], "range_without_RPBE": [1.8, 1.5, 1.3]}}, "backward": {"rev-vdW-DF2_zero_point_change_to_the_top_eV": -0.03, "rev-vdW-DF2_prefactor_over_the_top_at_300_°C_per_s": "5.3e+12", "log10_rate_constant_per_s": {"rev-vdW-DF2": [-13.9, -9.2, -6.0], "r²SCAN+rVV10": [-16.0, -10.9, -7.4], "optB88-vdW": [-13.3, -8.7, -5.5], "RPBE": [-14.4, -9.6, -6.3], "range": [2.7, 2.2, 1.9], "range_without_RPBE": [2.7, 2.2, 1.9]}}}, "in_rev-vdW-DF2": {"apart": {"NH2NH*": "N to 2 Ru; N to 1 Ru", "NH2*": "N to 2 Ru", "NH*": "N to 3 Ru"}, "along_the_path": {"before": {"eV_against_the_top_on_the_structures_mesh": -0.56, "parting_N1–N3_Å": 1.45, "bonded": "N to 2 Ru; N to 1 Ru"}, "top": {"eV_against_the_top_on_the_structures_mesh": 0.0, "parting_N1–N3_Å": 1.97, "bonded": "N to 2 Ru; N to 1 Ru"}, "after": {"eV_against_the_top_on_the_structures_mesh": -1.52, "parting_N1–N3_Å": 3.89, "bonded": "N to 2 Ru (×2)"}}, "at_the_top": {"bonds_to_the_slab_Å": {"N1–Ru(s)": [1.99, 1.99], "N3–Ru(s)": [2.08]}, "own_bonds_Å": {"N1–H2": 1.03, "N3–H4": 1.03, "N3–H5": 1.03}, "bader_charge_e": -0.58, "bader_charges_e": {"N1": -0.84, "H2": 0.38, "N3": -0.85, "H4": 0.36, "H5": 0.36}, "work_function_eV": {"clean": 4.87, "with_it": 4.46}, "d_band_centre_of_the_bonded_atoms_when_clean_eV": -1.39, "largest_move_of_a_slab_atom_Å": 0.09, "wavenumbers_cm-1": "433i 173 210 322 413 539 567 657 698 707 767 1441 3305 3358 3438", "structure_Å": "N1 0.00 0.00 1.36; H2 -0.09 -0.01 2.39; N3 1.95 0.21 1.19; H4 2.18 1.09 1.67; H5 2.36 -0.60 1.67; Ru(s) -0.27 -1.34 -0.09; Ru(s) -0.55 1.25 -0.09; Ru(s) 1.78 0.19 -0.88"}}, "run_times": ["a search for a fragment's poses with the learned potential PET-MAD (85 atoms): 270 s on 16 vCPUs (Intel Xeon).", "a search for a step's saddles with the learned potential PET-MAD (85 atoms): 655 s on 16 vCPUs (AMD EPYC).", "rev-vdW-DF2 search for a saddle and its ends in our DFT code, with the learned potential PET-MAD choosing the steps, 2 runs (85 atoms): 622 to 1,198 s each on 16 vCPUs (AMD EPYC, Intel Xeon).", "rev-vdW-DF2 relaxation of a slab in our DFT code (80 atoms): 45 s on 16 vCPUs (AMD EPYC).", "rev-vdW-DF2 single point on a slab in our DFT code, with a search for lower electronic states, 3 runs (80 to 85 atoms): 29 to 808 s each on 16 vCPUs (AMD EPYC).", "r²SCAN+rVV10 single point on a slab in our DFT code, with a search for lower electronic states, 2 runs (80 to 85 atoms): 156 to 161 s each on 16 vCPUs (AMD EPYC).", "optB88-vdW single point on a slab in our DFT code, with a search for lower electronic states, 2 runs (80 to 85 atoms): 54 to 77 s each on 16 vCPUs (AMD EPYC).", "RPBE single point on a slab in our DFT code, with a search for lower electronic states, 2 runs (80 to 85 atoms): 37 to 208 s each on 16 vCPUs (AMD EPYC, Intel Xeon).", "searches for saddles and their ends with a learned potential, and not DFT (85 atoms): 18 s on one shared H100.", "rev-vdW-DF2 force constants of an adsorbate by finite differences in our DFT code (85 atoms): 967 s on 16 vCPUs (AMD EPYC)."]}